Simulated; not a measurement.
{"material": "amorphous Ta₀.₉Hf₀.₁O₂.₄₅ on GaN", "family": "amorphous insulators on GaN and silicon carbide", "design": {"channel": "GaN", "host": "Ta", "guest": "Hf", "share": 0.1, "nitrogen": 0}, "what": "one periodic stack of amorphous Ta₀.₉Hf₀.₁O₂.₄₅ and GaN(0001), with two interfaces", "formula": "Ga120Hf3Ta26H18N120O80", "method": "Quenched from the melt with the learned potential PET-MAD, and partly relaxed in r²SCAN with the channel's inner planes held. The barriers use this stack's line-up, HSE06 edges for the channel, and dielectric-dependent PBE0 edges for the vibrating glass. The channel is two mirrored halves, whose backs are capped with hydrogen and face each other across a gap.", "check_against_measurements": {"summary": "Barriers for holes were compared with 18 photoemission values from three groups, mostly of simple oxides on GaN. A change of insulator within one group's values was 0.63 eV off, against 1.03 eV for predicting no change, but among the metal oxides alone it was hardly better than predicting no change. Barriers for electrons failed the same check (1.6 eV off, no better than no change), and oxynitrides, the interface's own dipole and the other properties are unchecked.", "properties": {"barrier for holes": {"bar": "missed, with an error in a change of 0.63 eV, where 0.5 was allowed and predicting no change gives 1.03", "least_change_taken_as_resolved": "0.65 eV"}}, "failed": {"barrier for electrons": "an error in a change of 1.63 eV, against a bar of 0.50 and 1.60 for predicting no change"}}, "known_limit": "Against 12 measured cases on GaN and SiC, ten of this method's conduction edges were within about 0.8 eV, as often high as low. MgO's was about 3 eV too low, and that of an oxide of Al and Ti 1.5 eV too high. So a change in the barrier for electrons between insulators was no better than predicting none.", "caveats": ["By our own rule, a cell is partly crystallised if its cations' strongest Bragg peak is over half a perfect crystal's. Glassy ones have 0.15 to 0.4 of it, and some lie between.", "The hybrid's gaps of these glasses can miss those of real films by about 2 eV either way. Silica's is 9.9 eV against a measured 8.9 (Afanas'ev and Stesmans, 2000), and MgO's barriers on GaN are 2.3 eV for holes and 0.1 for electrons, against a measured 1.2 and 2.8 (Supardan and colleagues, 2019)."], "against_photoemission": "This very pair wasn't compared. In the check's Ta₂O₅ on GaN, the insulator's conduction edge over the channel's valence edge is 0.78 eV above one group's measured value, and the barrier for holes is 0.44 eV above one group's measured value. This design may miss by another amount.", "quench_ps": 13.8, "partly_crystallised": false, "strongest_bragg_peak_of_the_cations": 0.31, "barriers_ev": {"electrons": 1.415, "holes": 1.057}, "r2scan_gap_at_one_k_point_ev": 2.065, "largest_force_left_ev_angstrom": 0.079, "structure_from_learned_potential": {"lattice_angstrom": [[9.567, 5.524, 0.0], [-9.567, 5.524, 0.0], [0.0, 0.0, 46.798]], "sites_fractional": [["Ga", 0.0003, 0.4973, 0.6011], ["Ga", 0.1633, 0.829, 0.599], ["Ga", 0.9998, 0.9991, 0.5992], ["Ga", 0.1653, 0.3315, 0.5994], ["Ga", 0.3335, 0.6671, 0.5989], ["Ga", 0.3319, 0.1667, 0.5987], ["Ga", 0.5023, 0.5001, 0.5997], ["Ga", 0.6641, 0.8315, 0.5994], ["Ga", 0.501, 0.9986, 0.599], ["Ga", 0.6672, 0.3324, 0.5988], ["Ga", 0.8327, 0.669, 0.5988], ["Ga", 0.8327, 0.1677, 0.6002], ["N", 0.1648, 0.6633, 0.5859], ["N", 0.3322, 0.9982, 0.5869], ["N", 0.1663, 0.1662, 0.5855], ["N", 0.3341, 0.4986, 0.5868], ["N", 0.4999, 0.8332, 0.5849], ["N", 0.5003, 0.3331, 0.5854], ["N", 0.6645, 0.6662, 0.5851], ["N", 0.8314, 0.9999, 0.5868], ["N", 0.6668, 0.1659, 0.5855], ["N", 0.8346, 0.501, 0.5869], ["N", 0.0003, 0.8333, 0.5852], ["N", 0.9986, 0.3312, 0.5856], ["Ga", 0.1661, 0.6657, 0.5443], ["Ga", 0.3333, 0.9996, 0.5444], ["Ga", 0.1665, 0.1668, 0.544], ["Ga", 0.3337, 0.4997, 0.5445], ["Ga", 0.5003, 0.8333, 0.5438], ["Ga", 0.5003, 0.3337, 0.544], ["Ga", 0.6661, 0.6666, 0.5439], ["Ga", 0.8328, 0.0002, 0.5446], ["Ga", 0.6671, 0.1665, 0.544], ["Ga", 0.8341, 0.5002, 0.5446], ["Ga", 0.0, 0.8334, 0.5439], ["Ga", 0.9996, 0.3331, 0.5443], ["N", 0.0, 0.5, 0.5304], ["N", 0.1667, 0.8333, 0.5304], ["N", 0.0, 0.0, 0.5304], ["N", 0.1667, 0.3333, 0.5304], ["N", 0.3333, 0.6667, 0.5304], ["N", 0.3333, 0.1667, 0.5304], ["N", 0.5, 0.5, 0.5304], ["N", 0.6667, 0.8333, 0.5304], ["N", 0.5, 0.0, 0.5304], ["N", 0.6667, 0.3333, 0.5304], ["N", 0.8333, 0.6667, 0.5304], ["N", 0.8333, 0.1667, 0.5304], ["Ga", 0.0, 0.5, 0.4885], ["Ga", 0.1667, 0.8333, 0.4885], ["Ga", 0.0, 0.0, 0.4885], ["Ga", 0.1667, 0.3333, 0.4885], ["Ga", 0.3333, 0.6667, 0.4885], ["Ga", 0.3333, 0.1667, 0.4885], ["Ga", 0.5, 0.5, 0.4885], ["Ga", 0.6667, 0.8333, 0.4885], ["Ga", 0.5, 0.0, 0.4885], ["Ga", 0.6667, 0.3333, 0.4885], ["Ga", 0.8333, 0.6667, 0.4885], ["Ga", 0.8333, 0.1667, 0.4885], ["N", 0.1667, 0.6667, 0.4749], ["N", 0.3333, 1.0, 0.4749], ["N", 0.1667, 0.1667, 0.4749], ["N", 0.3333, 0.5, 0.4749], ["N", 0.5, 0.8333, 0.4749], ["N", 0.5, 0.3333, 0.4749], ["N", 0.6667, 0.6667, 0.4749], ["N", 0.8333, 1.0, 0.4749], ["N", 0.6667, 0.1667, 0.4749], ["N", 0.8333, 0.5, 0.4749], ["N", 0.0, 0.8333, 0.4749], ["N", 1.0, 0.3333, 0.4749], ["Ga", 0.1667, 0.6667, 0.4331], ["Ga", 0.3333, 1.0, 0.4331], ["Ga", 0.1667, 0.1667, 0.4331], ["Ga", 0.3333, 0.5, 0.4331], ["Ga", 0.5, 0.8333, 0.4331], ["Ga", 0.5, 0.3333, 0.4331], ["Ga", 0.6667, 0.6667, 0.4331], ["Ga", 0.8333, 1.0, 0.4331], ["Ga", 0.6667, 0.1667, 0.4331], ["Ga", 0.8333, 0.5, 0.4331], ["Ga", 0.0, 0.8333, 0.4331], ["Ga", 1.0, 0.3333, 0.4331], ["N", 0.0, 0.5, 0.4194], ["N", 0.1667, 0.8333, 0.4194], ["N", 0.0, 0.0, 0.4194], ["N", 0.1667, 0.3333, 0.4194], ["N", 0.3333, 0.6667, 0.4194], ["N", 0.3333, 0.1667, 0.4194], ["N", 0.5, 0.5, 0.4194], ["N", 0.6667, 0.8333, 0.4194], ["N", 0.5, 0.0, 0.4194], ["N", 0.6667, 0.3333, 0.4194], ["N", 0.8333, 0.6667, 0.4194], ["N", 0.8333, 0.1667, 0.4194], ["Ga", 0.0, 0.5, 0.3776], ["Ga", 0.1667, 0.8333, 0.3776], ["Ga", 0.0, 0.0, 0.3776], ["Ga", 0.1667, 0.3333, 0.3776], ["Ga", 0.3333, 0.6667, 0.3776], ["Ga", 0.3333, 0.1667, 0.3776], ["Ga", 0.5, 0.5, 0.3776], ["Ga", 0.6667, 0.8333, 0.3776], ["Ga", 0.5, 0.0, 0.3776], ["Ga", 0.6667, 0.3333, 0.3776], ["Ga", 0.8333, 0.6667, 0.3776], ["Ga", 0.8333, 0.1667, 0.3776], ["N", 0.1667, 0.6667, 0.3639], ["N", 0.3333, 1.0, 0.3639], ["N", 0.1667, 0.1667, 0.3639], ["N", 0.3333, 0.5, 0.3639], ["N", 0.5, 0.8333, 0.3639], ["N", 0.5, 0.3333, 0.3639], ["N", 0.6667, 0.6667, 0.3639], ["N", 0.8333, 1.0, 0.3639], ["N", 0.6667, 0.1667, 0.3639], ["N", 0.8333, 0.5, 0.3639], ["N", 0.0, 0.8333, 0.3639], ["N", 1.0, 0.3333, 0.3639], ["H", 0.3333, 1.0, 0.3421], ["H", 0.1667, 0.1667, 0.3421], ["H", 0.3333, 0.5, 0.3421], ["H", 0.5, 0.8333, 0.3421], ["H", 0.6667, 0.6667, 0.3421], ["H", 0.6667, 0.1667, 0.3421], ["H", 0.8333, 0.5, 0.3421], ["H", 0.0, 0.8333, 0.3421], ["H", 1.0, 0.3333, 0.3421], ["Ga", 0.001, 0.5097, 0.9979], ["Ga", 0.1662, 0.8337, 0.9984], ["Ga", 0.0022, 0.0004, 0.0018], ["Ga", 0.165, 0.3329, 0.0007], ["Ga", 0.3378, 0.6714, 0.9991], ["Ga", 0.334, 0.1684, 0.0011], ["Ga", 0.4973, 0.4985, 0.0028], ["Ga", 0.6677, 0.8363, 0.0006], ["Ga", 0.5034, 0.0012, 0.9998], ["Ga", 0.6726, 0.3314, 0.0012], ["Ga", 0.8311, 0.6669, 0.0003], ["Ga", 0.8344, 0.1634, 0.003], ["N", 0.1703, 0.6705, 0.0127], ["N", 0.334, 0.9996, 0.0125], ["N", 0.1683, 0.1686, 0.015], ["N", 0.3295, 0.5019, 0.0142], ["N", 0.5009, 0.8358, 0.0143], ["N", 0.5045, 0.3319, 0.0138], ["N", 0.6651, 0.6668, 0.0136], ["N", 0.8356, 0.9978, 0.0153], ["N", 0.6678, 0.164, 0.0153], ["N", 0.8339, 0.5024, 0.0138], ["N", 0.0004, 0.832, 0.0136], ["N", 0.9993, 0.3395, 0.0123], ["Ga", 0.1675, 0.6674, 0.0547], ["Ga", 0.3334, 0.9992, 0.0549], ["Ga", 0.167, 0.1671, 0.0561], ["Ga", 0.3322, 0.5008, 0.0557], ["Ga", 0.4999, 0.8336, 0.0555], ["Ga", 0.5008, 0.3326, 0.0557], ["Ga", 0.667, 0.6672, 0.0555], ["Ga", 0.8334, 0.9991, 0.0563], ["Ga", 0.6662, 0.1657, 0.0562], ["Ga", 0.834, 0.5004, 0.0554], ["Ga", 0.0005, 0.833, 0.0554], ["Ga", 0.0004, 0.3353, 0.055], ["N", 0.0, 0.5, 0.0692], ["N", 0.1667, 0.8333, 0.0692], ["N", 0.0, 0.0, 0.0692], ["N", 0.1667, 0.3333, 0.0692], ["N", 0.3333, 0.6667, 0.0692], ["N", 0.3333, 0.1667, 0.0692], ["N", 0.5, 0.5, 0.0692], ["N", 0.6667, 0.8333, 0.0692], ["N", 0.5, 0.0, 0.0692], ["N", 0.6667, 0.3333, 0.0692], ["N", 0.8333, 0.6667, 0.0692], ["N", 0.8333, 0.1667, 0.0692], ["Ga", 0.0, 0.5, 0.111], ["Ga", 0.1667, 0.8333, 0.111], ["Ga", 0.0, 0.0, 0.111], ["Ga", 0.1667, 0.3333, 0.111], ["Ga", 0.3333, 0.6667, 0.111], ["Ga", 0.3333, 0.1667, 0.111], ["Ga", 0.5, 0.5, 0.111], ["Ga", 0.6667, 0.8333, 0.111], ["Ga", 0.5, 0.0, 0.111], ["Ga", 0.6667, 0.3333, 0.111], ["Ga", 0.8333, 0.6667, 0.111], ["Ga", 0.8333, 0.1667, 0.111], ["N", 0.1667, 0.6667, 0.1247], ["N", 0.3333, 1.0, 0.1247], ["N", 0.1667, 0.1667, 0.1247], ["N", 0.3333, 0.5, 0.1247], ["N", 0.5, 0.8333, 0.1247], ["N", 0.5, 0.3333, 0.1247], ["N", 0.6667, 0.6667, 0.1247], ["N", 0.8333, 1.0, 0.1247], ["N", 0.6667, 0.1667, 0.1247], ["N", 0.8333, 0.5, 0.1247], ["N", 0.0, 0.8333, 0.1247], ["N", 1.0, 0.3333, 0.1247], ["Ga", 0.1667, 0.6667, 0.1665], ["Ga", 0.3333, 1.0, 0.1665], ["Ga", 0.1667, 0.1667, 0.1665], ["Ga", 0.3333, 0.5, 0.1665], ["Ga", 0.5, 0.8333, 0.1665], ["Ga", 0.5, 0.3333, 0.1665], ["Ga", 0.6667, 0.6667, 0.1665], ["Ga", 0.8333, 1.0, 0.1665], ["Ga", 0.6667, 0.1667, 0.1665], ["Ga", 0.8333, 0.5, 0.1665], ["Ga", 0.0, 0.8333, 0.1665], ["Ga", 1.0, 0.3333, 0.1665], ["N", 0.0, 0.5, 0.1802], ["N", 0.1667, 0.8333, 0.1802], ["N", 0.0, 0.0, 0.1802], ["N", 0.1667, 0.3333, 0.1802], ["N", 0.3333, 0.6667, 0.1802], ["N", 0.3333, 0.1667, 0.1802], ["N", 0.5, 0.5, 0.1802], ["N", 0.6667, 0.8333, 0.1802], ["N", 0.5, 0.0, 0.1802], ["N", 0.6667, 0.3333, 0.1802], ["N", 0.8333, 0.6667, 0.1802], ["N", 0.8333, 0.1667, 0.1802], ["Ga", 0.0, 0.5, 0.222], ["Ga", 0.1667, 0.8333, 0.222], ["Ga", 0.0, 0.0, 0.222], ["Ga", 0.1667, 0.3333, 0.222], ["Ga", 0.3333, 0.6667, 0.222], ["Ga", 0.3333, 0.1667, 0.222], ["Ga", 0.5, 0.5, 0.222], ["Ga", 0.6667, 0.8333, 0.222], ["Ga", 0.5, 0.0, 0.222], ["Ga", 0.6667, 0.3333, 0.222], ["Ga", 0.8333, 0.6667, 0.222], ["Ga", 0.8333, 0.1667, 0.222], ["N", 0.1667, 0.6667, 0.2357], ["N", 0.3333, 1.0, 0.2357], ["N", 0.1667, 0.1667, 0.2357], ["N", 0.3333, 0.5, 0.2357], ["N", 0.5, 0.8333, 0.2357], ["N", 0.5, 0.3333, 0.2357], ["N", 0.6667, 0.6667, 0.2357], ["N", 0.8333, 1.0, 0.2357], ["N", 0.6667, 0.1667, 0.2357], ["N", 0.8333, 0.5, 0.2357], ["N", 0.0, 0.8333, 0.2357], ["N", 1.0, 0.3333, 0.2357], ["H", 0.3333, 1.0, 0.2575], ["H", 0.1667, 0.1667, 0.2575], ["H", 0.3333, 0.5, 0.2575], ["H", 0.5, 0.8333, 0.2575], ["H", 0.6667, 0.6667, 0.2575], ["H", 0.6667, 0.1667, 0.2575], ["H", 0.8333, 0.5, 0.2575], ["H", 0.0, 0.8333, 0.2575], ["H", 1.0, 0.3333, 0.2575], ["O", 0.817, 0.827, 0.687], ["Ta", 0.0523, 0.6699, 0.7676], ["O", 0.6533, 0.8431, 0.9622], ["O", 0.7176, 0.3087, 0.9639], ["O", 0.0602, 0.0438, 0.8602], ["O", 0.8134, 0.692, 0.6368], ["Ta", 0.663, 0.7996, 0.8222], ["O", 0.6261, 0.3626, 0.7272], ["O", 0.9059, 0.439, 0.8465], ["O", 0.36, 0.0675, 0.9111], ["Ta", 0.6114, 0.5506, 0.8944], ["O", 0.0028, 0.472, 0.6396], ["O", 0.6423, 0.3027, 0.638], ["Ta", 0.0795, 0.4534, 0.8288], ["O", 0.6473, 0.4133, 0.8101], ["O", 0.4418, 0.454, 0.9659], ["O", 0.2322, 0.853, 0.7859], ["O", 0.3495, 0.179, 0.8541], ["O", 0.1809, 0.631, 0.7456], ["Ta", 0.4354, 0.3313, 0.7342], ["O", 0.3432, 0.1936, 0.6382], ["O", 0.9299, 0.7431, 0.8549], ["O", 0.165, 0.1612, 0.919], ["Ta", 0.6554, 0.0074, 0.8706], ["Ta", 0.8003, 0.4686, 0.7072], ["O", 0.6244, 0.9894, 0.6856], ["O", 0.0476, 0.8441, 0.7535], ["Ta", 0.3202, 0.3467, 0.9381], ["O", 0.7975, 0.682, 0.9037], ["O", 0.1513, 0.8522, 0.9582], ["O", 0.6407, 0.8077, 0.639], ["O", 0.5343, 0.0746, 0.8669], ["O", 0.1449, 0.3255, 0.6386], ["Ta", 0.8968, 0.364, 0.8881], ["O", 0.0046, 0.0017, 0.6375], ["O", 0.1615, 0.0697, 0.804], ["O", 0.5252, 0.1836, 0.6819], ["O", 0.5277, 0.9955, 0.6384], ["Hf", 0.8149, 0.5564, 0.8314], ["O", 0.6848, 0.2525, 0.9068], ["O", 0.2535, 0.3474, 0.8666], ["O", 0.5219, 0.6861, 0.684], ["O", 0.0068, 0.0098, 0.9625], ["Ta", 0.96, 0.6741, 0.9351], ["Ta", 0.5145, 0.7782, 0.9338], ["O", 0.2775, 0.459, 0.917], ["Ta", 0.1425, 0.7852, 0.6766], ["O", 0.3677, 0.7037, 0.9602], ["Ta", 0.6975, 0.164, 0.9407], ["Ta", 0.1706, 0.4623, 0.7313], ["O", 0.3048, 0.4, 0.7373], ["O", 0.2595, 0.5882, 0.8415], ["O", 0.5351, 0.4704, 0.7626], ["O", 0.9025, 0.5504, 0.7421], ["Ta", 0.2072, 0.2091, 0.8386], ["O", 0.6524, 0.4283, 0.871], ["Ta", 0.6865, 0.6834, 0.6638], ["Hf", 0.497, 0.2202, 0.8816], ["O", 0.4958, 0.5806, 0.8697], ["Ta", 0.0167, 0.3349, 0.6621], ["O", 0.0206, 0.3315, 0.7468], ["Ta", 0.4798, 0.8095, 0.6651], ["Ta", 0.1964, 0.9882, 0.7732], ["O", 0.3188, 0.8037, 0.6857], ["Ta", 0.2069, 0.0157, 0.933], ["O", 0.1281, 0.4598, 0.692], ["O", 0.086, 0.4418, 0.8794], ["O", 0.1468, 0.2977, 0.9614], ["O", 0.0516, 0.8604, 0.911], ["O", 0.6246, 0.9672, 0.9123], ["O", 0.8313, 0.6688, 0.9605], ["O", 0.4076, 0.3324, 0.694], ["O", 0.9879, 0.1712, 0.6851], ["O", 0.1426, 0.8047, 0.6381], ["O", 0.8956, 0.9927, 0.9104], ["Ta", 0.4919, 0.3178, 0.6596], ["O", 0.3854, 0.7157, 0.8984], ["O", 0.5569, 0.6403, 0.924], ["O", 0.8321, 0.1276, 0.9635], ["O", 0.0134, 0.5787, 0.9608], ["O", 0.9154, 0.5234, 0.9083], ["O", 0.7553, 0.869, 0.8643], ["O", 0.5159, 0.6584, 0.7992], ["O", 0.6912, 0.5221, 0.6834], ["Ta", 0.6582, 0.1473, 0.6652], ["O", 0.8133, 0.3217, 0.6885], ["O", 0.5285, 0.4933, 0.64], ["O", 0.4776, 0.3652, 0.9123], ["O", 0.1318, 0.9378, 0.6901], ["O", 0.5771, 0.902, 0.8375], ["O", 0.0805, 0.2898, 0.8237], ["O", 0.8281, 0.1886, 0.6408], ["O", 0.6819, 0.6335, 0.8303], ["O", 0.3119, 0.1623, 0.9615], ["O", 0.0748, 0.5317, 0.7951], ["Hf", 0.9936, 0.0008, 0.6772], ["O", 0.536, 0.0292, 0.9603], ["O", 0.932, 0.6492, 0.7983], ["Ta", 0.9805, 0.1291, 0.9367], ["Ta", 0.5299, 0.4901, 0.8019], ["O", 0.8182, 0.178, 0.8672], ["O", 0.333, 0.1488, 0.7507], ["O", 0.3552, 0.6952, 0.6373], ["O", 0.8032, 0.9094, 0.8009], ["Ta", 0.9256, 0.8777, 0.8772], ["Ta", 0.3063, 0.5432, 0.8783], ["O", 0.3546, 0.353, 0.813], ["O", 0.9124, 0.2582, 0.9202], ["O", 0.979, 0.6297, 0.6897]]}, "structure_after_r2scan": {"lattice_angstrom": [[9.567, 5.524, 0.0], [-9.567, 5.524, 0.0], [0.0, 0.0, 46.798]], "sites_fractional": [["Ga", 0.0002, 0.4983, 0.601], ["Ga", 0.163, 0.8295, 0.5991], ["Ga", 0.9992, 0.9993, 0.5994], ["Ga", 0.1649, 0.3323, 0.5992], ["Ga", 0.3335, 0.6681, 0.5988], ["Ga", 0.3318, 0.1674, 0.5988], ["Ga", 0.5022, 0.5002, 0.5998], ["Ga", 0.6636, 0.8315, 0.5995], ["Ga", 0.5014, 0.999, 0.5991], ["Ga", 0.6665, 0.3324, 0.5989], ["Ga", 0.8322, 0.6695, 0.5988], ["Ga", 0.8327, 0.1687, 0.6002], ["N", 0.1648, 0.6642, 0.5858], ["N", 0.3324, 0.9989, 0.587], ["N", 0.1659, 0.1665, 0.5856], ["N", 0.3342, 0.4994, 0.5868], ["N", 0.5003, 0.8341, 0.5848], ["N", 0.5001, 0.3335, 0.5854], ["N", 0.664, 0.6664, 0.585], ["N", 0.8311, 0.0004, 0.5868], ["N", 0.6668, 0.1665, 0.5855], ["N", 0.8341, 0.5012, 0.5869], ["N", 0.0, 0.8338, 0.5852], ["N", 0.9984, 0.332, 0.5854], ["Ga", 0.166, 0.6658, 0.5443], ["Ga", 0.3334, 0.9998, 0.5445], ["Ga", 0.1664, 0.1668, 0.5441], ["Ga", 0.3337, 0.4999, 0.5446], ["Ga", 0.5004, 0.8335, 0.5438], ["Ga", 0.5003, 0.3338, 0.544], ["Ga", 0.666, 0.6667, 0.5439], ["Ga", 0.8328, 0.0003, 0.5447], ["Ga", 0.6671, 0.1666, 0.5441], ["Ga", 0.834, 0.5003, 0.5447], ["Ga", 1.0, 0.8335, 0.544], ["Ga", 0.9995, 0.3332, 0.5442], ["N", 0.0, 0.5, 0.5304], ["N", 0.1667, 0.8333, 0.5304], ["N", 0.0, 0.0, 0.5304], ["N", 0.1667, 0.3333, 0.5304], ["N", 0.3333, 0.6667, 0.5304], ["N", 0.3333, 0.1667, 0.5304], ["N", 0.5, 0.5, 0.5304], ["N", 0.6667, 0.8333, 0.5304], ["N", 0.5, 0.0, 0.5304], ["N", 0.6667, 0.3333, 0.5304], ["N", 0.8333, 0.6667, 0.5304], ["N", 0.8333, 0.1667, 0.5304], ["Ga", 0.0, 0.5, 0.4885], ["Ga", 0.1667, 0.8333, 0.4885], ["Ga", 0.0, 0.0, 0.4885], ["Ga", 0.1667, 0.3333, 0.4885], ["Ga", 0.3333, 0.6667, 0.4885], ["Ga", 0.3333, 0.1667, 0.4885], ["Ga", 0.5, 0.5, 0.4885], ["Ga", 0.6667, 0.8333, 0.4885], ["Ga", 0.5, 0.0, 0.4885], ["Ga", 0.6667, 0.3333, 0.4885], ["Ga", 0.8333, 0.6667, 0.4885], ["Ga", 0.8333, 0.1667, 0.4885], ["N", 0.1667, 0.6667, 0.4749], ["N", 0.3333, 1.0, 0.4749], ["N", 0.1667, 0.1667, 0.4749], ["N", 0.3333, 0.5, 0.4749], ["N", 0.5, 0.8333, 0.4749], ["N", 0.5, 0.3333, 0.4749], ["N", 0.6667, 0.6667, 0.4749], ["N", 0.8333, 1.0, 0.4749], ["N", 0.6667, 0.1667, 0.4749], ["N", 0.8333, 0.5, 0.4749], ["N", 0.0, 0.8333, 0.4749], ["N", 1.0, 0.3333, 0.4749], ["Ga", 0.1667, 0.6667, 0.4331], ["Ga", 0.3333, 1.0, 0.4331], ["Ga", 0.1667, 0.1667, 0.4331], ["Ga", 0.3333, 0.5, 0.4331], ["Ga", 0.5, 0.8333, 0.4331], ["Ga", 0.5, 0.3333, 0.4331], ["Ga", 0.6667, 0.6667, 0.4331], ["Ga", 0.8333, 1.0, 0.4331], ["Ga", 0.6667, 0.1667, 0.4331], ["Ga", 0.8333, 0.5, 0.4331], ["Ga", 0.0, 0.8333, 0.4331], ["Ga", 1.0, 0.3333, 0.4331], ["N", 0.0, 0.5, 0.4194], ["N", 0.1667, 0.8333, 0.4194], ["N", 0.0, 0.0, 0.4194], ["N", 0.1667, 0.3333, 0.4194], ["N", 0.3333, 0.6667, 0.4194], ["N", 0.3333, 0.1667, 0.4194], ["N", 0.5, 0.5, 0.4194], ["N", 0.6667, 0.8333, 0.4194], ["N", 0.5, 0.0, 0.4194], ["N", 0.6667, 0.3333, 0.4194], ["N", 0.8333, 0.6667, 0.4194], ["N", 0.8333, 0.1667, 0.4194], ["Ga", 0.0, 0.5, 0.3776], ["Ga", 0.1667, 0.8333, 0.3776], ["Ga", 0.0, 0.0, 0.3776], ["Ga", 0.1667, 0.3333, 0.3776], ["Ga", 0.3333, 0.6667, 0.3776], ["Ga", 0.3333, 0.1667, 0.3776], ["Ga", 0.5, 0.5, 0.3776], ["Ga", 0.6667, 0.8333, 0.3776], ["Ga", 0.5, 0.0, 0.3776], ["Ga", 0.6667, 0.3333, 0.3776], ["Ga", 0.8333, 0.6667, 0.3776], ["Ga", 0.8333, 0.1667, 0.3776], ["N", 0.1667, 0.6667, 0.3639], ["N", 0.3333, 1.0, 0.3639], ["N", 0.1667, 0.1667, 0.3639], ["N", 0.3333, 0.5, 0.3639], ["N", 0.5, 0.8333, 0.3639], ["N", 0.5, 0.3333, 0.3639], ["N", 0.6667, 0.6667, 0.3639], ["N", 0.8333, 1.0, 0.3639], ["N", 0.6667, 0.1667, 0.3639], ["N", 0.8333, 0.5, 0.3639], ["N", 0.0, 0.8333, 0.3639], ["N", 1.0, 0.3333, 0.3639], ["H", 0.3333, 1.0, 0.3421], ["H", 0.1667, 0.1667, 0.3421], ["H", 0.3333, 0.5, 0.3421], ["H", 0.5, 0.8333, 0.3421], ["H", 0.6667, 0.6667, 0.3421], ["H", 0.6667, 0.1667, 0.3421], ["H", 0.8333, 0.5, 0.3421], ["H", 0.0, 0.8333, 0.3421], ["H", 1.0, 0.3333, 0.3421], ["Ga", 0.002, 0.5094, 0.9979], ["Ga", 0.1666, 0.8337, 0.9984], ["Ga", 0.0022, 0.0001, 0.0013], ["Ga", 0.1651, 0.3326, 0.0005], ["Ga", 0.338, 0.6717, 0.9989], ["Ga", 0.3341, 0.1684, 0.0007], ["Ga", 0.4974, 0.4983, 0.0024], ["Ga", 0.6676, 0.8357, 1.0], ["Ga", 0.5036, 0.001, 0.9993], ["Ga", 0.6726, 0.3312, 0.0009], ["Ga", 0.8312, 0.6663, 0.9999], ["Ga", 0.8346, 0.1631, 0.0028], ["N", 0.1708, 0.6709, 0.0128], ["N", 0.3345, 0.9999, 0.0123], ["N", 0.1683, 0.1681, 0.0148], ["N", 0.3297, 0.5017, 0.014], ["N", 0.5017, 0.836, 0.0141], ["N", 0.5044, 0.3318, 0.0136], ["N", 0.6656, 0.6666, 0.0133], ["N", 0.8358, 0.9974, 0.015], ["N", 0.6682, 0.1639, 0.015], ["N", 0.8345, 0.502, 0.0136], ["N", 0.0004, 0.8317, 0.0134], ["N", 0.9996, 0.339, 0.0123], ["Ga", 0.1676, 0.6675, 0.0547], ["Ga", 0.3335, 0.9994, 0.0548], ["Ga", 0.1668, 0.1669, 0.0559], ["Ga", 0.3322, 0.5008, 0.0555], ["Ga", 0.5, 0.8338, 0.0553], ["Ga", 0.5008, 0.3327, 0.0556], ["Ga", 0.6671, 0.6673, 0.0554], ["Ga", 0.8334, 0.9989, 0.0561], ["Ga", 0.6661, 0.1657, 0.0561], ["Ga", 0.834, 0.5005, 0.0553], ["Ga", 0.0003, 0.833, 0.0552], ["Ga", 0.0004, 0.3353, 0.055], ["N", 0.0, 0.5, 0.0692], ["N", 0.1667, 0.8333, 0.0692], ["N", 0.0, 0.0, 0.0692], ["N", 0.1667, 0.3333, 0.0692], ["N", 0.3333, 0.6667, 0.0692], ["N", 0.3333, 0.1667, 0.0692], ["N", 0.5, 0.5, 0.0692], ["N", 0.6667, 0.8333, 0.0692], ["N", 0.5, 0.0, 0.0692], ["N", 0.6667, 0.3333, 0.0692], ["N", 0.8333, 0.6667, 0.0692], ["N", 0.8333, 0.1667, 0.0692], ["Ga", 0.0, 0.5, 0.111], ["Ga", 0.1667, 0.8333, 0.111], ["Ga", 0.0, 0.0, 0.111], ["Ga", 0.1667, 0.3333, 0.111], ["Ga", 0.3333, 0.6667, 0.111], ["Ga", 0.3333, 0.1667, 0.111], ["Ga", 0.5, 0.5, 0.111], ["Ga", 0.6667, 0.8333, 0.111], ["Ga", 0.5, 0.0, 0.111], ["Ga", 0.6667, 0.3333, 0.111], ["Ga", 0.8333, 0.6667, 0.111], ["Ga", 0.8333, 0.1667, 0.111], ["N", 0.1667, 0.6667, 0.1247], ["N", 0.3333, 1.0, 0.1247], ["N", 0.1667, 0.1667, 0.1247], ["N", 0.3333, 0.5, 0.1247], ["N", 0.5, 0.8333, 0.1247], ["N", 0.5, 0.3333, 0.1247], ["N", 0.6667, 0.6667, 0.1247], ["N", 0.8333, 1.0, 0.1247], ["N", 0.6667, 0.1667, 0.1247], ["N", 0.8333, 0.5, 0.1247], ["N", 0.0, 0.8333, 0.1247], ["N", 1.0, 0.3333, 0.1247], ["Ga", 0.1667, 0.6667, 0.1665], ["Ga", 0.3333, 1.0, 0.1665], ["Ga", 0.1667, 0.1667, 0.1665], ["Ga", 0.3333, 0.5, 0.1665], ["Ga", 0.5, 0.8333, 0.1665], ["Ga", 0.5, 0.3333, 0.1665], ["Ga", 0.6667, 0.6667, 0.1665], ["Ga", 0.8333, 1.0, 0.1665], ["Ga", 0.6667, 0.1667, 0.1665], ["Ga", 0.8333, 0.5, 0.1665], ["Ga", 0.0, 0.8333, 0.1665], ["Ga", 1.0, 0.3333, 0.1665], ["N", 0.0, 0.5, 0.1802], ["N", 0.1667, 0.8333, 0.1802], ["N", 0.0, 0.0, 0.1802], ["N", 0.1667, 0.3333, 0.1802], ["N", 0.3333, 0.6667, 0.1802], ["N", 0.3333, 0.1667, 0.1802], ["N", 0.5, 0.5, 0.1802], ["N", 0.6667, 0.8333, 0.1802], ["N", 0.5, 0.0, 0.1802], ["N", 0.6667, 0.3333, 0.1802], ["N", 0.8333, 0.6667, 0.1802], ["N", 0.8333, 0.1667, 0.1802], ["Ga", 0.0, 0.5, 0.222], ["Ga", 0.1667, 0.8333, 0.222], ["Ga", 0.0, 0.0, 0.222], ["Ga", 0.1667, 0.3333, 0.222], ["Ga", 0.3333, 0.6667, 0.222], ["Ga", 0.3333, 0.1667, 0.222], ["Ga", 0.5, 0.5, 0.222], ["Ga", 0.6667, 0.8333, 0.222], ["Ga", 0.5, 0.0, 0.222], ["Ga", 0.6667, 0.3333, 0.222], ["Ga", 0.8333, 0.6667, 0.222], ["Ga", 0.8333, 0.1667, 0.222], ["N", 0.1667, 0.6667, 0.2357], ["N", 0.3333, 1.0, 0.2357], ["N", 0.1667, 0.1667, 0.2357], ["N", 0.3333, 0.5, 0.2357], ["N", 0.5, 0.8333, 0.2357], ["N", 0.5, 0.3333, 0.2357], ["N", 0.6667, 0.6667, 0.2357], ["N", 0.8333, 1.0, 0.2357], ["N", 0.6667, 0.1667, 0.2357], ["N", 0.8333, 0.5, 0.2357], ["N", 0.0, 0.8333, 0.2357], ["N", 1.0, 0.3333, 0.2357], ["H", 0.3333, 1.0, 0.2575], ["H", 0.1667, 0.1667, 0.2575], ["H", 0.3333, 0.5, 0.2575], ["H", 0.5, 0.8333, 0.2575], ["H", 0.6667, 0.6667, 0.2575], ["H", 0.6667, 0.1667, 0.2575], ["H", 0.8333, 0.5, 0.2575], ["H", 0.0, 0.8333, 0.2575], ["H", 1.0, 0.3333, 0.2575], ["O", 0.8162, 0.8267, 0.6867], ["Ta", 0.0535, 0.6652, 0.7683], ["O", 0.6541, 0.842, 0.9616], ["O", 0.7113, 0.3067, 0.9633], ["O", 0.063, 0.0422, 0.8599], ["O", 0.8106, 0.6912, 0.6365], ["Ta", 0.6635, 0.8034, 0.8205], ["O", 0.6255, 0.3615, 0.7269], ["O", 0.9012, 0.4347, 0.8468], ["O", 0.3558, 0.0671, 0.9106], ["Ta", 0.6103, 0.5523, 0.8946], ["O", 0.0041, 0.4735, 0.6395], ["O", 0.6418, 0.303, 0.638], ["Ta", 0.0761, 0.4468, 0.8296], ["O", 0.6406, 0.4102, 0.8102], ["O", 0.4441, 0.4573, 0.9654], ["O", 0.2321, 0.844, 0.786], ["O", 0.354, 0.1825, 0.8534], ["O", 0.1787, 0.622, 0.7464], ["Ta", 0.4329, 0.3252, 0.7347], ["O", 0.3454, 0.1962, 0.6382], ["O", 0.9277, 0.7418, 0.8541], ["O", 0.1644, 0.1615, 0.9187], ["Ta", 0.6547, 0.0079, 0.87], ["Ta", 0.8005, 0.4687, 0.7074], ["O", 0.6256, 0.9882, 0.6852], ["O", 0.0504, 0.8413, 0.7541], ["Ta", 0.3208, 0.3474, 0.9381], ["O", 0.7952, 0.687, 0.9028], ["O", 0.1506, 0.8501, 0.9581], ["O", 0.6396, 0.8066, 0.6389], ["O", 0.5336, 0.0754, 0.8668], ["O", 0.1443, 0.3265, 0.6382], ["Ta", 0.8948, 0.3641, 0.8881], ["O", 0.0019, 0.9998, 0.6377], ["O", 0.1666, 0.0692, 0.8042], ["O", 0.5241, 0.1813, 0.6818], ["O", 0.5296, 0.9965, 0.6383], ["Hf", 0.8081, 0.5508, 0.8315], ["O", 0.6853, 0.253, 0.9066], ["O", 0.2568, 0.3492, 0.8662], ["O", 0.5191, 0.6839, 0.6834], ["O", 0.0071, 0.0081, 0.9619], ["Ta", 0.965, 0.6744, 0.9356], ["Ta", 0.5122, 0.7799, 0.9337], ["O", 0.2744, 0.4566, 0.9168], ["Ta", 0.1414, 0.7858, 0.6766], ["O", 0.3651, 0.7038, 0.96], ["Ta", 0.6966, 0.163, 0.9407], ["Ta", 0.1649, 0.452, 0.7318], ["O", 0.2929, 0.3822, 0.7384], ["O", 0.2572, 0.584, 0.8417], ["O", 0.5329, 0.4708, 0.762], ["O", 0.9045, 0.5512, 0.7419], ["Ta", 0.208, 0.2068, 0.8382], ["O", 0.6517, 0.4299, 0.8708], ["Ta", 0.6847, 0.6823, 0.6639], ["Hf", 0.4967, 0.221, 0.8817], ["O", 0.4999, 0.5847, 0.8689], ["Ta", 0.0183, 0.3372, 0.6622], ["O", 0.0068, 0.3232, 0.7447], ["Ta", 0.4784, 0.8101, 0.6653], ["Ta", 0.2006, 0.9838, 0.7738], ["O", 0.3186, 0.8051, 0.6855], ["Ta", 0.2039, 0.0151, 0.9329], ["O", 0.1329, 0.4599, 0.6922], ["O", 0.0841, 0.4406, 0.8794], ["O", 0.1462, 0.2968, 0.9612], ["O", 0.0521, 0.8594, 0.9107], ["O", 0.6246, 0.9684, 0.912], ["O", 0.8313, 0.6653, 0.96], ["O", 0.4072, 0.3315, 0.6947], ["O", 0.9857, 0.1715, 0.6844], ["O", 0.1423, 0.805, 0.6381], ["O", 0.8967, 0.9954, 0.9097], ["Ta", 0.4929, 0.3183, 0.6601], ["O", 0.388, 0.7169, 0.8978], ["O", 0.5528, 0.6409, 0.9236], ["O", 0.8311, 0.1284, 0.9634], ["O", 0.0152, 0.5743, 0.9606], ["O", 0.9151, 0.5265, 0.908], ["O", 0.7585, 0.8716, 0.8626], ["O", 0.5122, 0.6597, 0.7986], ["O", 0.69, 0.5206, 0.6831], ["Ta", 0.6596, 0.1477, 0.6656], ["O", 0.8143, 0.3227, 0.6882], ["O", 0.528, 0.4923, 0.6398], ["O", 0.4752, 0.3646, 0.912], ["O", 0.132, 0.9401, 0.6895], ["O", 0.5821, 0.9097, 0.836], ["O", 0.0781, 0.2837, 0.824], ["O", 0.8282, 0.1911, 0.6405], ["O", 0.685, 0.6383, 0.828], ["O", 0.3134, 0.1639, 0.9611], ["O", 0.0722, 0.5216, 0.7955], ["Hf", 0.9915, 0.0004, 0.6774], ["O", 0.5338, 0.0246, 0.9598], ["O", 0.9288, 0.6377, 0.7986], ["Ta", 0.9802, 0.1293, 0.9364], ["Ta", 0.5269, 0.4914, 0.8013], ["O", 0.8172, 0.1789, 0.8668], ["O", 0.3357, 0.1401, 0.7504], ["O", 0.355, 0.6982, 0.637], ["O", 0.7966, 0.9091, 0.7975], ["Ta", 0.9243, 0.8751, 0.8767], ["Ta", 0.3073, 0.5411, 0.8781], ["O", 0.3516, 0.353, 0.8121], ["O", 0.9097, 0.2561, 0.9201], ["O", 0.9763, 0.6296, 0.6891]]}, "definitions": "The barrier for holes is the channel's valence edge less the insulator's, and that for electrons is the insulator's conduction edge less the channel's. By our own rule, the glass's valence edge passes over one filled level for every 20 anions, which in oxides usually puts it 0.2 to 0.7 eV under the highest, and with nitrogen can put it further. Its conduction edge passes over up to as many empty levels that are spread over fewer than ten atoms.", "run_times": ["r²SCAN and HSE06 on the channel's crystal (4 atoms): 11 s on 16 vCPUs (Intel Xeon).", "melt, quench and vibrations of the glass with PET-MAD, 6 runs (100 atoms): 1,590 to 1,985 s each on 4 vCPUs (AMD EPYC).", "r²SCAN relaxation of the glass in the DFT code, 6 runs (100 atoms): 165 to 435 s each on 16 vCPUs (AMD EPYC, Intel Xeon).", "levels of the glass in the DFT code, once with HSE06 and twice with dielectric-dependent PBE0, 6 runs (100 atoms): 236 to 501 s each on 16 vCPUs (AMD EPYC).", "melt and quench of the insulator on the channel with PET-MAD, 10 runs (277 atoms): 744 to 1,832 s each on 16 vCPUs (AMD EPYC, Intel Xeon).", "r²SCAN relaxation of the stack in the DFT code, 10 runs (367 atoms): 449 to 983 s each on 16 vCPUs (AMD EPYC, Intel Xeon)."]}